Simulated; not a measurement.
{"formula": "Cs2AgBiCl6", "space_group": "Fm-3m", "property": "an insulator's gap by self-consistent GW, the same whatever the starting functional", "method": {"name": "QSGW, starting from the crystal as relaxed in r²SCAN+rVV10", "program": "VASP 6.6.1; our DFT code", "as_run": ["QSGW, by VASP on top of our DFT code's G₀W₀, on the structure that r²SCAN+rVV10 relaxed in our DFT code, without spin–orbit coupling or phonons. Starting from HSE06, the levels and orbitals are iterated in both G and the screening."], "by_quantity": ["band gap, least direct gap: QSGW"], "in_general": "Quasiparticle self-consistent GW iterates the levels and orbitals until they reproduce themselves, so it doesn't depend on the starting functional. Its screening lacks the attraction between electrons and holes and is too weak, so its gaps were 0.55 eV wider than measured ones on average over 154 crystals (Großmann and colleagues, 2025). Spin–orbit coupling and phonons, which both narrow gaps, are left out. Our DFT code calculates the first step and VASP the further cycles. Our own scripts extrapolate the first step in plane waves and k-points, add the cycles' change, corrected for their coarse mesh, and interpolate onto denser bands."}, "notes": ["QSGW, by VASP on top of our DFT code's G₀W₀, on the structure that r²SCAN+rVV10 relaxed in our DFT code, without spin–orbit coupling or phonons. Starting from HSE06, the levels and orbitals are iterated in both G and the screening.", "Spin–orbit coupling on Bi can narrow the gap by tenths of an eV or more where its p or d states form a band edge, above all a degenerate one."], "values": {"band_gap_by_QSGW_in_eV": 4.35, "least_direct_gap_by_QSGW_in_eV": 5.48}, "structure": {"cell": {"a": 10.719}, "sites": [["Cs", "8c", 0.25, 0.25, 0.25], ["Ag", "4a", 0, 0, 0], ["Bi", "4b", 0.5, 0.5, 0.5], ["Cl", "24e", 0.2486, 0, 0]], "relaxed_in": "r²SCAN+rVV10", "starting_structure": "a measured one from the Crystallography Open Database"}, "notes_on_the_results": {"notes": ["Band gap by QSGW: 4.35 eV, indirect, from X to L. The least direct gap is 5.48 eV, at a point near k = (0.78, 0.44, 0.22). Here k is in the reciprocal axes of the conventional cell.", "Between the two edge states HSE06 gives a gap of 2.76 eV, one step of GW from it gives 3.67 and QSGW gives 4.35."], "on_the_method": {"caveats": ["The numerical error is about ±0.23 eV, its largest part from the first step's extrapolations."], "uncertainty_of_the_calculation": {"band gap": "0.23 eV"}}}, "run_times": {"this_calculation": ["Our DFT code, G₀W₀@HSE06 quasiparticle energies with their ground state, 2 runs (10 atoms, 746 bands, 100 eV screening cutoff): 8.7 min (2×2×2 k-mesh) and 16 min (16 k-points) on 4 vCPUs.", "Our DFT code, G₀W₀@r²SCAN quasiparticle energies with their ground state, 3 runs (10 atoms, 1 k-point): from 25 s (746 bands, 100 eV screening cutoff) to 2.0 min (1,533 bands, 165 eV screening cutoff) on 4 vCPUs, summing to 2.9 min.", "Our DFT code, G₀W₀@r²SCAN quasiparticle energies with their ground state (10 atoms, 1 k-point, 2,982 bands, 260 eV screening cutoff): 3.2 min on 16 vCPUs (Intel Xeon).", "Our DFT code, r²SCAN+rVV10 single point with band energies (10 atoms, 3×3×3 k-mesh, bands at 1 k-point): 6 s on 4 vCPUs (AMD EPYC)."]}}